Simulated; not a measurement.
{"film": "amorphous InGaZnO₄ (cooled at 3 K/ps)", "defect": "one added H", "method": "Plane-wave PAW DFT in VASP 6.6.1, with the potentials In_d, Ga_d_GW, Zn, O and H, at 450 eV, in a periodic amorphous cell of about 72 metal atoms, made self-consistent at the one k-point (¼, ¼, ¼). Each run begins with a rough one in PBEsol, which in a charged cell gives a BRMIX warning, as it starts from neutral atoms. Every run is a single point at a structure that r²SCAN relaxed in our DFT code, in a cell that a learned potential had quenched. A defect's structure is a minimum from a search about one site. It needn't be the lowest there, nor its charge the stable one. The cell has one defect for about 100 O, and a uniform background cancels any charge. Its O are matched to the perfect film's by the least movement, which also names any vacant site, and a distance from the defect is from the nearest of that site and its H. r²SCAN and LAK are meta-GGAs, and HSE06 is a screened hybrid. A quadrupole coupling, as NMR sees it, is C_Q = eQV_zz/h, where V_zz is the largest principal value in size of the electric field gradient at the nucleus, with the atoms at rest and no spin. η is that tensor's asymmetry, from 0 to 1, and near 1 the sign of C_Q means little. Q is 2.85783 for ²H, −25.58 for ¹⁷O, 772 for ¹¹⁵In, 107 for ⁷¹Ga and 122 for ⁶⁷Zn, in mb (Pyykkö, Mol. Phys. 116, 1328, 2018), the last good to 8%. The cores are frozen, so their polarisation is left out. The atoms described are any H, any hydroxyl's O, the nearest metal to any H on metal and, where electrons are trapped, the nearby metal or pair of metals whose spheres gain most s electrons in r²SCAN. Beside an H, those must also match the metals that hold the electrons in our DFT code. If that leaves no O or no metal, the most changed one is added, which is that within 4 Å whose 1s level the defect moves most, up or down. In, Ga and Zn count as bonded to O within 2.65, 2.35 and 2.5 Å, and to H within 2.45, 2.2 and 2.25, and H to O within 1.3.", "film's_making": "The film is modelled by 8 cubic, periodic and stoichiometric cells of 168 atoms, with no surface and no hydrogen of their own. A learned potential cooled each from a melt, at 3 K/ps from 1,900 to 700 K, at no pressure. r²SCAN relaxed the cells to zero pressure, though a cube keeps a shear stress of about 1 GPa, and aged them: it put a vacancy (neutral, and +2) or a proton at each O, or a hydride beside each metal atom, relaxed, undid that and relaxed again, and kept any form that was over 0.04 eV lower with no O–O or metal–metal bond. A wider search can still find lower ones. A sputtered or ALD film isn't made so, and its structure may differ.", "known_errors": "Against PySCF's r²SCAN with all electrons in 11 small molecules, the gradients at In, Ga and Zn were on average 10 to 12% too small with the usual potentials, and 2 to 4% with semicore ones, which free the next s and p shells. With either they were about 4% too small at O, and 3% too large at H. In four cells of amorphous InGaZnO₄, semicore potentials raised In's by 10%, Ga's by 9% and Zn's by 4%. No value here is corrected for that. In five defects' cells with the usual potentials, a cutoff of 600 eV or four k-points moved an element's in r²SCAN by under 1% on average. No larger cell was tried, and no second code has repeated a film.", "lab_check": "Against seven measured couplings of Zn, Ga and O in crystalline oxides and hydroxides, r²SCAN's median miss was 20%, which misses our bar of 15%, LAK's 20% and HSE06's 18%. r²SCAN's were 20 to 26% too small at three Ga, 43% at the one Zn, and up to 17% too large at three O. With semicore potentials, which we tried afterwards, its median miss was 18%. We found none at In or H, or in a film.", "series": "Quadrupole couplings: added H atoms in amorphous InGaZnO₄ (cooled at 3 K/ps)", "cell": {"name": "cell 5, site 127", "atoms_with_no_defect": "In24 Ga24 Zn24 O96", "side_Å": 12.88, "film's_density_g/cm³": 5.88}, "charge": "+1", "hydrogen_is": "a hydroxyl", "atoms_within_4_Å_of_the_defect_or_described_below,_by_their_numbers_in_this_cell,_xyz_in_Å": "H 168: 0.00 0.00 0.00; O 157: 0.79 0.60 0.06; O 127: -1.44 -1.06 -0.13; Ga 35: 0.08 2.22 0.62; Ga 24: 2.13 0.05 -1.51; O 76: 1.39 -1.65 -1.52; O 114: -1.73 1.83 0.85; O 129: -0.64 -0.56 2.64; In 8: -0.75 -2.02 -1.83; In 17: -1.21 -2.45 1.38; In 18: 1.52 0.20 2.70; O 154: 1.29 1.22 -2.61; O 156: 0.49 1.99 2.43; Ga 28: -1.90 0.81 2.43; O 88: 2.33 -1.39 1.70; Zn 52: -3.25 -0.44 0.01; O 164: -1.30 -0.34 -3.06; O 119: 3.64 0.43 -0.62; Ga 39: 0.12 0.47 -3.77; O 134: -0.62 -3.76 -0.29; O 103: -3.38 -0.20 1.94; O 89: -3.50 1.05 -1.42; O 120: 0.08 3.96 0.11", "nuclei": [{"nucleus": "²H of atom 168", "is": "a hydroxyl's H", "neighbours_(and_how_many_O_each_metal_has)": "nearest O at 0.992 and 1.79 Å; its O has Ga at 1.85 Å (4 O), Ga at 2.14 Å (5 O)", "C_Q_MHz": {"r²SCAN": 0.214, "LAK": 0.212, "HSE06": 0.214}, "η": {"r²SCAN": 0.09, "LAK": 0.1, "HSE06": 0.09}}, {"nucleus": "¹⁷O of atom 157", "is": "a hydroxyl's O", "neighbours_(and_how_many_O_each_metal_has)": "Ga at 1.85 Å (4 O), Ga at 2.14 Å (5 O); H at 0.992 Å", "from_the_defect_Å": 0.99, "in_the_perfect_film": "Ga at 1.79 Å (4 O), Ga at 1.84 Å (4 O), In at 2.23 Å (6 O)", "moved_from_there_Å": 0.47, "in_the_perfect_film_in_r²SCAN": {"C_Q_MHz": 5.45, "η": 0.52}, "C_Q_MHz": {"r²SCAN": 5.59, "LAK": 5.5, "HSE06": 5.72}, "η": {"r²SCAN": 0.81, "LAK": 0.91, "HSE06": 0.79}}, {"nucleus": "⁷¹Ga of atom 24", "is": "the most changed metal within 4 Å", "neighbours": "O at 1.80, 1.81, 1.85, 2.14 and 2.23 Å; nearest metal Ga at 3.05 Å", "from_the_defect_Å": 2.61, "in_the_perfect_film": "O at 1.82, 1.82, 1.84 and 1.87 Å; nearest metal Zn at 2.99 Å", "moved_from_there_Å": 0.51, "in_the_perfect_film_in_r²SCAN": {"C_Q_MHz": -10.0, "η": 0.26}, "C_Q_MHz": {"r²SCAN": 33.1, "LAK": 33.8, "HSE06": 34.4}, "η": {"r²SCAN": 0.48, "LAK": 0.47, "HSE06": 0.49}}], "other_atoms_within_4_Å": {"columns": "the atom (and its neighbours), its distance from the defect in Å, C_Q in MHz in the perfect film in r²SCAN, the same here in r²SCAN, LAK and HSE06, and η here in r²SCAN", "rows": ["O 127 (In2Zn) 1.79 4.56 2.79 2.59 2.91 0.24", "Ga 35 (4 O) 2.31 -25.4 -22.6 -22.6 -23.7 0.11", "O 76 (In2Ga) 2.64 5.68 5.68 5.29 5.94 0.29", "O 114 (Ga3) 2.66 5.45 5.48 5.13 5.70 0.30", "O 129 (In3Ga) 2.77 -2.04 -2.17 -2.09 -2.23 0.24", "In 8 (6 O) 2.83 -288 -273 -272 -286 0.42", "In 17 (5 O) 3.06 -224 196 195 207 0.94", "In 18 (5 O, was 6 O) 3.10 -169 -218 -216 -229 0.46", "O 154 (Ga2Zn) 3.16 4.26 4.37 4.02 4.55 0.35", "O 156 (InGa2) 3.18 1.98 3.67 3.41 3.89 0.32", "Ga 28 (4 O) 3.19 -9.9 -9.0 -9.1 -9.5 0.58", "O 88 (InGaZn) 3.20 4.53 4.56 4.15 4.83 0.59", "Zn 52 (4 O) 3.28 28.8 29.5 30.2 29.9 0.50", "O 164 (InGaZn) 3.34 5.48 5.57 5.14 5.80 0.17", "O 119 (InGaZn2) 3.71 4.03 4.86 4.66 4.99 0.53", "Ga 39 (4 O) 3.80 21.7 19.5 19.3 20.2 0.85", "O 134 (In4) 3.82 2.99 2.99 2.76 3.19 0.36", "O 103 (InGaZn) 3.90 4.60 4.55 4.28 4.71 0.50", "O 89 (GaZn3) 3.93 -3.46 -3.29 -3.03 -3.47 0.27", "O 120 (InGaZn2) 3.96 3.34 3.51 3.39 3.59 0.56"]}, "run_times": ["r²SCAN ground state, with core levels and field gradients, in VASP, 2 runs (168 to 169 atoms): 723 to 863 s each on 16 vCPUs (AMD EPYC).", "LAK ground state, with core levels and field gradients, in VASP (169 atoms): 715 s on 16 vCPUs (Intel Xeon).", "HSE06 ground state, with core levels and field gradients, in VASP (169 atoms): 2,781 s on 16 vCPUs (Intel Xeon)."]}